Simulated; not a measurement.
{"material": "Li(110) on TaC(110) (rock salt structure)", "family": "metal films on conducting carbides and nitrides", "design": {"metal": "Li(110)", "substrate": "TaC(110)"}, "interface": "Li(110) on TaC(110) (rock salt structure)", "metal_structure": "bcc", "model": "A clean film on a clean face, at 0 K. It is strained to a common cell with at least six of its atoms to a layer, and never to a smaller one or a multiple of that, even where the two lattices match, so it usually meets the face at many different sites. The work of adhesion is the work to part them, or twice the metal's surface energy if that is less. The contact angle follows from it by the Young–Dupré equation.", "method": "r²SCAN+rVV10 with PAW at 450 eV, in the DFT code. The learned potential PET-MAD searched for the face's reconstruction and the film's placing, and DFT relaxed the lowest that it found, with the ceramic's lower half held and the film's outer layers rigid. There is no dipole correction. Each material's crystal and surface energy, and an insulator's band edges, were calculated once beforehand, and aren't among this design's timed runs.", "check_against_measurements": {"summary": "The work of adhesion was compared with published wetting, mostly read at second hand (Samsonov 1980, Xiao 1996, Nicholas 1998, Frage 2002, and others). Nearly all is of liquid drops, whose works were divided by 0.78, the median ratio of the liquids' measured tensions to the calculated surface energies. Only six pairs on these crystals were scored, too few for a verdict. Changes between Ag, Cu, Co and Ni on TiN were 0.89 J/m² off, against 1.68 for predicting none. The one change of substrate was 2.7 J/m² off, against a single doubtful angle for Co on ZrN, so the least change is supported only for a change of metal. On TiN and TiC, Ag, Cu, Co and Sn came out 0.5 to 1.2 J/m² too high. Pairs that reacted in the laboratory or were disputed were left out, though some are allowed here, such as Co on TiC. The angle was not scored, and the height is unchecked. Those six are all on the rock salt structure. Two that were found later, Cu on Mo₂C and Ag on Ti₂SnC, were missed by 0.1 and 0.2 J/m². The second was calculated to wet fully, so its value is just twice silver's surface energy. The other structures are unchecked, as are films of Sb, Bi and compounds.", "properties": {"work of adhesion": {"bar": "missed, with an error in a change of 1.30 J/m² where at most 0.45 was allowed, on 4 independent changes where 8 were needed", "least_change_taken_as_resolved": "1.5 J/m²"}}}, "caution": "Some of these results are doubtful; see the notes after them.", "work_of_adhesion_J_per_m2": 1.1, "work_to_part_J_per_m2": 2.85, "work_to_part_before_sides_relax_J_per_m2": 3.27, "work_to_part_by_PET_MAD_J_per_m2": 2.72, "given_back_as_sides_relax_J_per_m2": {"film": 0.38, "ceramic": 0.05}, "contact_angle_degrees": 0, "metal_surface_energy_J_per_m2": 0.55, "ceramic_surface_energy_mean_of_both_faces_J_per_m2": 3.75, "first_layer_above_highest_ceramic_atom_angstrom": 1.78, "first_layer_to_nearest_ceramic_atom": {"Li–C": {"least_angstrom": 2.04, "mean_angstrom": 2.53, "film_atoms": 11, "film_atoms_near_the_least": 7, "near_means_within_angstrom": 0.35}, "Li–Ta": {"least_angstrom": 2.81, "mean_angstrom": 2.91, "film_atoms": 11, "film_atoms_near_the_least": 11, "near_means_within_angstrom": 0.35}}, "in_the_top_angstrom_of_a_cell_of_the_bare_face": "1 C and 1 Ta", "area_angstrom2": 98.2, "film_principal_strains": [0.0524, -0.0059], "angle_as_laid_between_film_shortest_in_plane_bond_and_face_shortest_repeat_degrees": 32.2, "k_mesh": [3, 3, 1], "structure_relaxed_by_PET_MAD": {"cell_angstrom": [[3.15, 8.909, 0.0], [-9.449, 4.454, 0.0], [0.0, 0.0, 28.183]], "elements": ["C", "C", "C", "C", "C", "C", "C", "Ta", "Ta", "Ta", "Ta", "Ta", "Ta", "Ta", "C", "C", "C", "C", "C", "C", "C", "Ta", "Ta", "Ta", "Ta", "Ta", "Ta", "Ta", "C", "C", "C", "C", "C", "C", "C", "Ta", "Ta", "Ta", "Ta", "Ta", "Ta", "Ta", "C", "C", "C", "C", "C", "C", "C", "Ta", "Ta", "Ta", "Ta", "Ta", "Ta", "Ta", "C", "C", "C", "C", "C", "C", "C", "Ta", "Ta", "Ta", "Ta", "Ta", "Ta", "Ta", "C", "C", "C", "C", "C", "C", "C", "Ta", "Ta", "Ta", "Ta", "Ta", "Ta", "Ta", "Li", "Li", "Li", "Li", "Li", "Li", "Li", "Li", "Li", "Li", "Li", "Li", "Li", "Li", "Li", "Li", "Li", "Li", "Li", "Li", "Li", "Li", "Li", "Li", "Li", "Li", "Li", "Li", "Li", "Li", "Li", "Li", "Li", "Li", "Li", "Li", "Li", "Li", "Li", "Li", "Li", "Li", "Li", "Li"], "positions_angstrom": [[-6.299, 6.683, 5.5], [-6.299, 11.137, 5.5], [-3.149, 6.683, 5.5], [-3.149, 11.137, 5.5], [0.0, 2.229, 5.5], [0.0, 6.683, 5.5], [-3.149, 2.229, 5.5], [-6.299, 4.456, 5.688], [-6.299, 8.911, 5.688], [-3.149, 4.456, 5.688], [-3.149, 8.911, 5.688], [0.0, 0.002, 5.688], [0.0, 4.456, 5.688], [0.0, 8.911, 5.688], [-4.724, 4.456, 7.068], [-4.724, 8.91, 7.068], [-1.574, 4.456, 7.068], [-1.574, 8.91, 7.068], [-7.874, 4.456, 7.068], [1.575, 4.456, 7.068], [1.575, 8.91, 7.068], [-4.724, 6.683, 6.974], [-4.724, 11.138, 6.974], [-1.574, 6.683, 6.974], [-4.724, 2.229, 6.974], [-7.874, 6.683, 6.974], [1.575, 6.683, 6.974], [-1.574, 2.229, 6.974], [-6.299, 6.681, 8.652], [-6.299, 11.136, 8.652], [-3.15, 6.681, 8.652], [-3.15, 11.136, 8.652], [0.0, 2.227, 8.652], [-0.0, 6.681, 8.652], [-3.15, 2.227, 8.652], [-6.299, 4.454, 8.652], [-6.299, 8.908, 8.652], [-3.15, 4.454, 8.652], [-3.15, 8.908, 8.652], [0.0, 0.0, 8.652], [0.0, 4.454, 8.652], [0.0, 8.908, 8.652], [-4.725, 4.455, 10.224], [-4.723, 8.909, 10.22], [-1.575, 4.456, 10.225], [-1.574, 8.911, 10.222], [-7.872, 4.457, 10.221], [1.572, 4.457, 10.221], [1.568, 8.913, 10.223], [-4.716, 6.681, 10.23], [-4.721, 11.138, 10.226], [-1.578, 6.683, 10.233], [-4.716, 2.229, 10.227], [-7.875, 6.684, 10.228], [1.571, 6.684, 10.22], [-1.579, 2.229, 10.229], [-6.281, 6.684, 11.828], [-6.305, 11.137, 11.807], [-3.142, 6.683, 11.849], [-3.134, 11.143, 11.827], [-0.015, 2.234, 11.829], [-0.023, 6.687, 11.831], [-3.152, 2.227, 11.853], [-6.297, 4.462, 11.866], [-6.298, 8.905, 11.853], [-3.15, 4.449, 11.857], [-3.148, 8.913, 11.851], [-0.004, 0.009, 11.846], [-0.009, 4.463, 11.863], [-0.011, 8.919, 11.866], [-4.716, 4.454, 13.402], [-4.714, 8.914, 13.381], [-1.585, 4.448, 13.401], [-1.582, 8.915, 13.425], [-7.877, 4.45, 13.418], [1.58, 4.463, 13.419], [1.561, 8.908, 13.391], [-4.712, 6.691, 13.252], [-4.739, 11.138, 13.194], [-1.584, 6.69, 13.268], [-4.745, 2.236, 13.258], [-7.875, 6.692, 13.197], [1.573, 6.697, 13.192], [-1.564, 2.226, 13.257], [-6.382, 13.422, 14.778], [-4.763, 11.622, 15.898], [-3.171, 9.134, 14.794], [-9.459, 13.34, 14.846], [-7.626, 10.708, 15.899], [-6.2, 8.779, 14.797], [-3.139, 6.678, 15.838], [-9.511, 8.922, 14.792], [-7.99, 6.683, 15.952], [-3.088, 13.497, 14.785], [-9.451, 17.635, 14.776], [-7.573, 15.736, 16.828], [-4.596, 13.687, 18.02], [-2.078, 11.574, 16.932], [-9.711, 14.089, 17.93], [-7.265, 12.431, 17.95], [-5.358, 10.0, 17.953], [-2.902, 8.365, 18.034], [-10.111, 10.875, 17.428], [-8.09, 8.62, 18.022], [-5.466, 6.705, 17.496], [-3.088, 4.582, 17.98], [-7.317, 14.07, 20.227], [-5.026, 12.045, 20.227], [-2.736, 10.02, 20.227], [-9.894, 12.45, 20.227], [-7.603, 10.425, 20.227], [-5.313, 8.401, 20.227], [-3.022, 6.376, 20.227], [-10.18, 8.806, 20.227], [-7.89, 6.781, 20.227], [-2.449, 13.665, 20.227], [-9.608, 16.094, 20.227], [-7.174, 15.892, 22.683], [-4.883, 13.867, 22.683], [-2.592, 11.843, 22.683], [-9.751, 14.272, 22.683], [-7.46, 12.248, 22.683], [-5.17, 10.223, 22.683], [-2.879, 8.198, 22.683], [-10.037, 10.628, 22.683], [-7.746, 8.603, 22.683], [-5.456, 6.579, 22.683], [-3.165, 4.554, 22.683]]}, "structure_relaxed_by_DFT": {"cell_angstrom": [[3.15, 8.909, 0.0], [-9.449, 4.454, 0.0], [0.0, 0.0, 28.183]], "elements": ["C", "C", "C", "C", "C", "C", "C", "Ta", "Ta", "Ta", "Ta", "Ta", "Ta", "Ta", "C", "C", "C", "C", "C", "C", "C", "Ta", "Ta", "Ta", "Ta", "Ta", "Ta", "Ta", "C", "C", "C", "C", "C", "C", "C", "Ta", "Ta", "Ta", "Ta", "Ta", "Ta", "Ta", "C", "C", "C", "C", "C", "C", "C", "Ta", "Ta", "Ta", "Ta", "Ta", "Ta", "Ta", "C", "C", "C", "C", "C", "C", "C", "Ta", "Ta", "Ta", "Ta", "Ta", "Ta", "Ta", "C", "C", "C", "C", "C", "C", "C", "Ta", "Ta", "Ta", "Ta", "Ta", "Ta", "Ta", "Li", "Li", "Li", "Li", "Li", "Li", "Li", "Li", "Li", "Li", "Li", "Li", "Li", "Li", "Li", "Li", "Li", "Li", "Li", "Li", "Li", "Li", "Li", "Li", "Li", "Li", "Li", "Li", "Li", "Li", "Li", "Li", "Li", "Li", "Li", "Li", "Li", "Li", "Li", "Li", "Li", "Li", "Li", "Li"], "positions_angstrom": [[-6.299, 6.683, 5.5], [-6.299, 11.137, 5.5], [-3.149, 6.683, 5.5], [-3.149, 11.137, 5.5], [0.0, 2.229, 5.5], [0.0, 6.683, 5.5], [-3.149, 2.229, 5.5], [-6.299, 4.456, 5.688], [-6.299, 8.911, 5.688], [-3.149, 4.456, 5.688], [-3.149, 8.911, 5.688], [0.0, 0.002, 5.688], [0.0, 4.456, 5.688], [0.0, 8.911, 5.688], [-4.724, 4.456, 7.068], [-4.724, 8.91, 7.068], [-1.574, 4.456, 7.068], [-1.574, 8.91, 7.068], [-7.874, 4.456, 7.068], [1.575, 4.456, 7.068], [1.575, 8.91, 7.068], [-4.724, 6.683, 6.974], [-4.724, 11.138, 6.974], [-1.574, 6.683, 6.974], [-4.724, 2.229, 6.974], [-7.874, 6.683, 6.974], [1.575, 6.683, 6.974], [-1.574, 2.229, 6.974], [-6.299, 6.681, 8.652], [-6.299, 11.136, 8.652], [-3.15, 6.681, 8.652], [-3.15, 11.136, 8.652], [0.0, 2.227, 8.652], [0.0, 6.681, 8.652], [-3.15, 2.227, 8.652], [-6.299, 4.454, 8.652], [-6.299, 8.908, 8.652], [-3.15, 4.454, 8.652], [-3.15, 8.908, 8.652], [0.0, 0.0, 8.652], [0.0, 4.454, 8.652], [0.0, 8.908, 8.652], [-4.724, 4.456, 10.226], [-4.723, 8.91, 10.225], [-1.573, 4.455, 10.227], [-1.573, 8.91, 10.224], [-7.873, 4.457, 10.223], [1.574, 4.455, 10.223], [1.573, 8.91, 10.224], [-4.727, 6.684, 10.267], [-4.723, 11.14, 10.264], [-1.573, 6.684, 10.27], [-4.728, 2.228, 10.262], [-7.873, 6.684, 10.262], [1.574, 6.681, 10.26], [-1.573, 2.226, 10.264], [-6.288, 6.684, 11.827], [-6.3, 11.138, 11.817], [-3.148, 6.682, 11.836], [-3.14, 11.14, 11.821], [-0.008, 2.23, 11.822], [-0.004, 6.682, 11.826], [-3.152, 2.226, 11.826], [-6.298, 4.462, 11.863], [-6.298, 8.908, 11.859], [-3.148, 4.451, 11.862], [-3.149, 8.91, 11.857], [0.004, 0.003, 11.855], [0.002, 4.459, 11.867], [-0.001, 8.907, 11.869], [-4.717, 4.45, 13.403], [-4.712, 8.912, 13.392], [-1.581, 4.447, 13.403], [-1.577, 8.914, 13.421], [-7.877, 4.453, 13.435], [1.582, 4.463, 13.443], [1.564, 8.91, 13.399], [-4.713, 6.688, 13.259], [-4.725, 11.142, 13.229], [-1.578, 6.684, 13.259], [-4.731, 2.227, 13.251], [-7.875, 6.69, 13.226], [1.58, 6.686, 13.226], [-1.572, 2.221, 13.248], [-6.378, 13.439, 14.777], [-4.867, 11.623, 16.006], [-3.166, 9.096, 14.792], [-9.457, 13.332, 14.84], [-7.718, 10.686, 15.998], [-6.203, 8.831, 14.798], [-3.104, 6.64, 15.892], [-9.507, 8.888, 14.788], [-7.876, 6.671, 16.038], [-3.095, 13.446, 14.777], [-9.452, 17.641, 14.759], [-7.532, 15.753, 16.756], [-4.569, 13.666, 18.045], [-2.142, 11.562, 16.924], [-9.682, 14.121, 17.891], [-7.244, 12.473, 17.946], [-5.397, 9.94, 17.965], [-2.893, 8.399, 18.034], [-10.116, 10.857, 17.546], [-8.095, 8.6, 18.049], [-5.43, 6.705, 17.576], [-3.108, 4.529, 17.985], [-7.318, 14.065, 20.223], [-5.027, 12.041, 20.223], [-2.736, 10.016, 20.223], [-9.895, 12.446, 20.223], [-7.604, 10.421, 20.223], [-5.314, 8.396, 20.223], [-3.023, 6.372, 20.223], [-10.181, 8.801, 20.223], [-7.89, 6.776, 20.223], [-2.45, 13.66, 20.223], [-9.608, 16.09, 20.223], [-7.175, 15.888, 22.68], [-4.884, 13.863, 22.68], [-2.593, 11.838, 22.68], [-9.752, 14.268, 22.68], [-7.461, 12.243, 22.68], [-5.17, 10.218, 22.68], [-2.88, 8.194, 22.68], [-10.038, 10.623, 22.68], [-7.747, 8.599, 22.68], [-5.457, 6.574, 22.68], [-3.166, 4.549, 22.68]]}, "work_of_adhesion_is_capped": "The calculated work to part is larger than the metal's own work of cohesion, so the work of adhesion is the latter. The work to part is the interface's, and a margin of under about 0.1 J/m² doesn't settle which would break first.", "notes_on_the_results": {"warnings": ["The first layer's atoms have moved sideways against one another by 0.8 Å in rms, so that layer has turned or rearranged under the rest of the film, and the results are for that structure. In PET-MAD this placing takes 2.72 J/m² to part, against a median of 2.82 for all 16."]}, "run_times": ["search of a film's placings with PET-MAD (128 atoms): 211 s on 16 vCPUs (Intel Xeon).", "r²SCAN+rVV10 relaxation of a slab, 5 runs (44 to 128 atoms): 53 to 621 s each on 16 vCPUs (Intel Xeon)."]}